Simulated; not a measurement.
{"formula": "Ni2Rh5Pt2", "space_group": "C2/m", "property": "plasma frequency and Fermi velocity", "method": {"name": "r²SCAN", "program": "The DFT code and BoltzTraP2 26.3.1", "known_error": "In our tests on 28 metals, its plasma frequencies missed the measured ones by 13% in the median and were mostly too high, most of all in the magnets Fe and FeSn, at 1.7 and 2.6 times the measured."}, "notes": ["BoltzTraP2 interpolated the bands from 11284 irreducible k-points. The sums over the Fermi surface are at 300 K, without spin–orbit coupling. The plasma frequency is Drude's, unscreened. All electrons are taken to have one mean free path λ, which isn't calculated. Correlations that make electrons heavier are left out.", "These are the figures of the magnetic order that is given, and can change much with that order.", "The remaining notes are on the crystal's structure and ground state.", "The magnetic orders were compared without spin–orbit coupling, which is strong on Rh, and can change which is lowest.", "r²SCAN can give a metal moments that are too large, or that the real one lacks, and can choose the wrong order."], "structure": {"cell": {"a": 11.407, "b": 3.77, "c": 6.005, "beta": 108.69}, "sites": [["Ni", "4i", 0.4439, 0, 0.67], ["Rh", "2a", 0, 0, 0], ["Rh", "4i", 0.2201, 0, 0.3324], ["Rh", "4i", 0.3354, 0, 0.9975], ["Pt", "4i", 0.1092, 0, 0.6637]], "relaxed_in": "r²SCAN", "starting_structure": "a calculated one from the Alexandria database"}, "values": {"plasma_frequency_eV": 4.83, "rms_fermi_velocity_1e5_m_per_s": 3.38, "resistivity_times_mean_free_path_1e-16_ohm_m2": 8.24, "lowest_plasma_frequency_eV": 4.43, "highest_plasma_frequency_eV": 5.06, "resistivity_times_mean_free_path_along_best_axis_1e-16_ohm_m2": 7.67, "resistivity_times_mean_free_path_along_worst_axis_1e-16_ohm_m2": 9.6, "spin_polarisation_of_current_percent": -24}, "ground_state": {"method": "r²SCAN", "program": "dft", "energy_above_hull_meV_per_atom": 41, "magnetic_order": "ferromagnetic"}, "notes_on_the_results": {"notes": ["The plasma frequency is 5.06 eV at 21° from [10−1], 4.97 along b and 4.43 at 15° from [101], with a root mean square of 4.83.", "The resistivity times λ is 7.67 × 10⁻¹⁶ Ω m² at 20° from [10−1], 7.72 along b and 9.60 at 16° from [101], with a harmonic mean of 8.24.", "The mean plasma frequency is 2.97 eV for the majority spin and 3.81 eV for the minority spin, which add in squares. In these sums the two spins have 0.49 and 0.57 states per eV and atom, with root-mean-square velocities of 3.06 and 3.63 × 10⁵ m/s. With one relaxation time, the current's spin polarisation is 24%, in favour of the minority spin."]}, "run_times": {"this_property": ["r²SCAN single point with band energies, 45 runs (9 atoms, 864 k-points, spin-polarised): from 20 s to 87 s (both of those: bands at 434 k-points) on 16 vCPUs, summing to 30 min.", "BoltzTraP2, band interpolation and Boltzmann transport, 3 runs (9 atoms): from 9 s (21 bands, 180 irreducible k-points) to 17 s (22 bands, 468 irreducible k-points) on 4 vCPUs (Intel Xeon), summing to 41 s.", "BoltzTraP2, band interpolation and Boltzmann transport, 2 runs (9 atoms, 22 bands): 43 s (3,630 irreducible k-points) and 6.4 min (11,284 irreducible k-points) on 32 vCPUs.", "Together these used 12 vCPU-hours."]}}